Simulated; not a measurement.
{"formula": "Cr2F5", "space_group": "C2/c", "property": "relaxed structure and formation energy", "method": {"name": "r²SCAN+U (U = 1 eV on Cr)", "program": "dft", "known_error": "On oxides and halides with a U in our tests, it missed measured formation enthalpies by 0.03 eV per atom and volumes by 1% on average. Its competing phases and elements may have used any of our builds. Put on one zero, their energies agreed within 0.13 meV per atom in nine of ten, but about one magnetic run in fifty ended in another state."}, "notes": ["A learned potential took the relaxation's first steps, and DFT finished it. No distortion of lower symmetry was looked for, except any that an order of spins or orbitals brings, so the crystal may be unstable against one.", "The hull is built from a list of measured and predicted phases of these elements, in the same method. Most of those were relaxed by a learned potential and then loosely by DFT, which in a few left the potential's cell as it was.", "The energies of the metals with a U, and of O₂, F₂ and Cl₂, each have a shift that is fitted to measured formation enthalpies.", "In our tests on fluorides of Cr and Co, the method favoured the metal's higher valence by about 0.2 eV per metal atom, which bears on the energy above the hull.", "A label such as Cr1 counts that element's sites, in the structure's order.", "The formation energy is relative to Cr's fitted energy and F₂'s fitted energy.", "Our list of phases has no other structure of this formula, so none was compared.", "Its gap is called direct or indirect in the zone of the magnetic cell, which is twice as large as the crystal's primitive cell and folds its bands.", "In our tests on five chlorides and bromides, the gap in r²SCAN with a U was up to 1.5 eV too narrow. We have tested no fluoride, whose gap may be several eV too narrow.", "r²SCAN+U can choose the wrong magnetic order, or give one to a crystal that really has none."], "caution": "Some of these results are doubtful; see the notes after them.", "values": {"formation_energy_eV_per_atom": -2.889, "energy_above_hull_meV_per_atom": 10, "band_gap_eV": 1.18, "gap_is_direct": false, "least_direct_gap_eV": 1.21, "density_g_per_cm3": 3.7, "volume_Å3_per_atom": 12.77, "magnetic_order": "antiferromagnetic", "kind_of_order_is_decided_in_this_method": true, "net_moment_μB_per_formula_unit": 0.0, "dimensions_of_bonding": 3, "is_polar": false, "nearest_neighbours_Å": {"Cr–F": 1.89}, "neighbours": {"Cr1": "6 F (2 at 1.95, 2 at 2.00 and 2 at 2.59 Å)", "Cr2": "6 F (2 at 1.89 and 4 at 1.92 Å) [CrF₆ octahedron]", "F1": "2 Cr at 1.92 Å (150° apart)", "F2": "3 Cr (1 at 1.92, 1 at 2.00 and 1 at 2.59 Å, the nearest two 131° apart)", "F3": "2 Cr at 1.89 and 1.95 Å (152° apart)"}, "shortest_distances_of_other_pairs_Å": {"Cr–Cr": 3.57}, "lowest_mixture_of_other_formulas": [{"formula": "CrF3", "space_group": "R-3c", "share_of_atoms": 0.952, "formation_energy_eV_per_atom": -3.044, "structure_is_from": "the Materials Project"}, {"formula": "Cr", "share_of_atoms": 0.048}], "energy_above_that_mixture_meV_per_atom": 10}, "measured": ["Measured at an unlisted temperature: a = 7.753 Å, b = 7.523 Å, c = 7.132 Å and β = 120.12° (Lacorre et al., Journal of Solid State Chemistry, 1992; COD 1000420). The relaxed volume is 0.6% smaller. In the measured cell, the relaxed fractional coordinates put every atom within 0.10 Å of its measured place.", "The measured magnetic order is antiferromagnetic, by magnetic susceptibility, at low temperature (quoted by Jezierski et al., arXiv:2402.17399, 2024).", "The measured ordered moment of its Cr atoms is 3.59 μB, the larger of two sites', assigned to Cr²⁺, at 2 K, by neutron diffraction, on a powder (Lacorre et al., Journal of Solid State Chemistry, 1992).", "The measured Néel temperature is 40 K, by magnetic susceptibility (quoted by Lacorre et al., Journal of Solid State Chemistry, 1992).", "The measured Weiss temperature is −95 K, from the magnetic susceptibility (quoted by Lacorre et al., Journal of Solid State Chemistry, 1992).", "A real order can be non-collinear, or repeat over a longer distance than any of the few arrangements that are calculated.", "An ordered moment that is measured by neutrons includes the orbital part, and in an antiferromagnet is lowered by zero-point fluctuations of the spins, while a calculated one is the spin within a sphere.", "Measured: volume 12.87 Å³/atom (diffraction).", "Measured: volume 12.85 Å³/atom (diffraction)."], "structure": {"cell": {"a": 7.809, "b": 7.456, "c": 7.131, "beta": 120.53}, "sites": [["Cr", "4c", 0.25, 0.25, 0], ["Cr", "4d", 0.25, 0.25, 0.5], ["F", "4e", 0, 0.1842, 0.25], ["F", "8f", 0.1326, 0.2232, 0.6787], ["F", "8f", 0.1811, 0.4957, 0.4603]], "relaxed_in": "r²SCAN+U (U = 1 eV on Cr)", "before_relaxation": {"source": "a measured one from the Crystallography Open Database", "space_group": "C2/c", "cell": {"a": 7.753, "b": 7.523, "c": 7.132, "beta": 120.12}, "sites": [["Cr", "4c", 0.25, 0.25, 0], ["Cr", "4d", 0.25, 0.25, 0.5], ["F", "4e", 0, 0.197, 0.25], ["F", "8f", 0.1292, 0.2273, 0.6759], ["F", "8f", 0.1932, 0.4954, 0.4667]]}}, "notes_on_the_results": {"notes": ["Through its 6 F, Cr1 shares edges with 2 Cr, and corners with 6 Cr (Cr–F–Cr 119 to 152°). Through its 6 F, Cr2 shares corners with 8 Cr (Cr–F–Cr 119 to 152°).", "The relaxed crystal is itself among the listed phases, one from the Materials Project, and the Materials Project or the COD lists a sample in its space group.", "The lowest calculated mixture of competing phases rests on the fitted energy of Cr, with which that metal's compounds are usually off by 0.1 eV for each of its atoms, and seldom by over 0.3. Alloys and other metal-rich compounds of Cr are left out in r²SCAN+U, and one of them might lower the mixture.", "In rougher runs, whose k-points may differ, another magnetic order lies only 0.6 meV per Cr above the one that is given, and has a gap in r²SCAN+U that is about 0.4 eV wider.", "Occupations of the d shells' natural orbitals, out of 1 for each spin, with U = 1 eV on Cr: Cr1, majority 0.98 × 3, 0.94, 0.18 and minority 0.13, 0.06, 0.05, 0.04, 0.03; Cr2, majority 0.97 × 3, 0.25, 0.23 and minority 0.20, 0.18, 0.09 × 2, 0.08.", "The electrons with a U may settle in several states, and this is the lowest that a search found in this cell."]}, "run_times": {"relaxation_and_ground_state": ["r²SCAN+U single point, 16 runs (spin-polarised): from 6 s (14 atoms, 45 k-points) to 73 s (28 atoms, 120 k-points) on 4 vCPUs, summing to 5.1 min.", "r²SCAN+U single point, 8 runs (28 atoms, spin-polarised, light settings): from 7 s (32 k-points) to 12 s (30 k-points) on 16 vCPUs (AMD EPYC), summing to 83 s.", "r²SCAN+U search for the lowest filling of the orbitals, 2 runs (spin-polarised, light settings): 14 s (28 atoms, 8 k-points) and 31 s (14 atoms, 18 k-points) on 4 vCPUs (Intel Xeon).", "r²SCAN+U relaxation (14 atoms, 45 k-points, spin-polarised, 7 steps): 35 s on 4 vCPUs (Intel Xeon Platinum 8488C).", "r²SCAN+U relaxation (28 atoms, 120 k-points, spin-polarised, 6 steps): 42 s on 16 vCPUs (Intel Xeon).", "r²SCAN+U single point with band energies, 2 runs (28 atoms, 120 k-points, spin-polarised): 4 s (bands at 36 k-points) and 4 s (bands at 75 k-points) on one H100 GPU.", "Together these used 59 vCPU-minutes and 7 s of an H100."]}}